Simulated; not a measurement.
{"formula": "La5Pd2Bi", "space_group": "I4/mcm", "property": "plasma frequency and Fermi velocity", "method": {"name": "r²SCAN", "program": "The DFT code and BoltzTraP2 26.3.1", "known_error": "In our tests on 28 metals, its plasma frequencies missed the measured ones by 13% in the median and were mostly too high, most of all in the magnets Fe and FeSn, at 1.7 and 2.6 times the measured."}, "notes": ["BoltzTraP2 interpolated the bands from 2041 irreducible k-points. The sums over the Fermi surface are at 300 K, without spin–orbit coupling. The plasma frequency is Drude's, unscreened. All electrons are taken to have one mean free path λ, which isn't calculated. Correlations that make electrons heavier are left out.", "These are the figures of the magnetic order that is given, and can change much with that order."], "caution": "The crystal's structure or ground state is in some doubt; see the notes after the results.", "structure": {"cell": {"a": 8.322, "c": 14.078}, "sites": [["La", "4c", 0, 0, 0], ["La", "16l", 0.1535, 0.6535, 0.1394], ["Pd", "8h", 0.3598, 0.8598, 0], ["Bi", "4a", 0, 0, 0.25]], "relaxed_in": "r²SCAN", "starting_structure": "a calculated one from the Alexandria database"}, "values": {"plasma_frequency_eV": 2.03, "rms_fermi_velocity_1e5_m_per_s": 2.26, "resistivity_times_mean_free_path_1e-16_ohm_m2": 29.4, "lowest_plasma_frequency_eV": 1.74, "highest_plasma_frequency_eV": 2.16, "resistivity_times_mean_free_path_along_best_axis_1e-16_ohm_m2": 26.4, "resistivity_times_mean_free_path_along_worst_axis_1e-16_ohm_m2": 38.1, "spin_polarisation_of_current_percent": -3}, "ground_state": {"method": "r²SCAN", "program": "dft", "energy_above_hull_meV_per_atom": 42, "magnetic_order": "ferromagnetic"}, "notes_on_the_results": {"notes": ["The plasma frequency is 2.16 eV in the ab plane and 1.74 along c, with a root mean square of 2.03.", "The resistivity times λ is 26.4 × 10⁻¹⁶ Ω m² in the ab plane and 38.1 along c, with a harmonic mean of 29.4.", "The mean plasma frequency is 1.41 eV for the majority spin and 1.46 eV for the minority spin, which add in squares. In these sums the two spins have 0.43 and 0.51 states per eV and atom, with root-mean-square velocities of 2.32 and 2.20 × 10⁵ m/s. With one relaxation time, the current's spin polarisation is 3%, in favour of the minority spin.", "The remaining notes are on the crystal's structure and ground state.", "DFT often gives a metal weak moments that the real one lacks, so this one's may not be real."]}, "run_times": {"this_property": ["r²SCAN single point with band energies, 16 runs (16 atoms, 200 k-points, spin-polarised): from 68 s (bands at 22 k-points) to 5.9 min (bands at 320 k-points) on 16 vCPUs, summing to 46 min.", "BoltzTraP2, band interpolation and Boltzmann transport, 6 runs (16 atoms, 25 bands): from 4 s (22 irreducible k-points) to 47 s (2,041 irreducible k-points) on 4 vCPUs (AMD EPYC), summing to 78 s.", "Together these used 12 vCPU-hours."]}}